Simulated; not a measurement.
{"formula": "Sc4CuC2Bi", "space_group": "P-6m2", "property": "plasma frequency and Fermi velocity", "method": {"name": "r²SCAN", "program": "The DFT code and BoltzTraP2 26.3.1", "known_error": "In our tests on 28 metals, its plasma frequencies missed the measured ones by 13% in the median and were mostly too high, most of all in the magnets Fe and FeSn, at 1.7 and 2.6 times the measured."}, "notes": ["BoltzTraP2 interpolated the bands from 300 irreducible k-points. The sums over the Fermi surface are at 300 K, without spin–orbit coupling. The plasma frequency is Drude's, unscreened. All electrons are taken to have one mean free path λ, which isn't calculated. Correlations that make electrons heavier are left out.", "These are the figures of the magnetic order that is given, and can change much with that order."], "caution": "The crystal's structure or ground state is in some doubt; see the notes after the results.", "values": {"plasma_frequency_eV": 3.97, "rms_fermi_velocity_1e5_m_per_s": 5.47, "resistivity_times_mean_free_path_1e-16_ohm_m2": 20.7, "lowest_plasma_frequency_eV": 0.86, "highest_plasma_frequency_eV": 4.82, "resistivity_times_mean_free_path_along_best_axis_1e-16_ohm_m2": 14.2, "resistivity_times_mean_free_path_along_worst_axis_1e-16_ohm_m2": 253, "spin_polarisation_of_current_percent": -2}, "structure": {"cell": {"a": 3.412, "c": 13.775}, "sites": [["Sc", "2g", 0, 0, 0.3162], ["Sc", "2h", "1/3", "2/3", 0.1426], ["Cu", "1a", 0, 0, 0], ["C", "2i", "2/3", "1/3", 0.2347], ["Bi", "1d", "1/3", "2/3", 0.5]], "relaxed_in": "r²SCAN", "starting_structure": "a calculated one from the Open Quantum Materials Database"}, "ground_state": {"method": "r²SCAN", "program": "dft", "energy_above_hull_meV_per_atom": 85, "magnetic_order": "ferromagnetic", "kind_of_order_is_decided_in_this_method": false}, "notes_on_the_results": {"notes": ["The plasma frequency is 4.82 eV in the ab plane and 0.86 along c, with a root mean square of 3.97.", "The resistivity times λ is 14.2 × 10⁻¹⁶ Ω m² in the ab plane and 253 along c, with a harmonic mean of 20.7.", "The mean plasma frequency is 2.78 eV for the majority spin and 2.83 eV for the minority spin, which add in squares. In these sums the two spins have 0.17 and 0.18 states per eV and atom, with root-mean-square velocities of 5.42 and 5.52 × 10⁵ m/s. With one relaxation time, the current's spin polarisation is 2%, in favour of the minority spin.", "The remaining notes are on the crystal's structure and ground state.", "The magnetic order is undecided, since a rougher run with opposed spins, which are slight within the atomic spheres, ended near or below parallel spins and wasn't followed up. DFT often gives a metal weak moments that the real one lacks, so this one's may not be real."]}, "run_times": {"this_property": ["r²SCAN single point with band energies, 5 runs (8 atoms, 900 k-points, spin-polarised): from 19 s (bands at 72 k-points) to 42 s (bands at 320 k-points) on 16 vCPUs (AMD EPYC), summing to 2.3 min.", "BoltzTraP2, band interpolation and Boltzmann transport, 3 runs (8 atoms, 8 bands): from 13 s (120 irreducible k-points) to 15 s (72 irreducible k-points) on 4 vCPUs (AMD EPYC), summing to 42 s.", "Together these used 40 vCPU-minutes."]}}